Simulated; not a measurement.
{"formula": "RbAg(SO4)2", "space_group": "P-1", "property": "effective masses", "method": {"name": "r²SCAN without spin–orbit coupling or phonons, as the bare bands' conductivity masses, averaged over each edge's carriers at 300 K", "program": "The DFT code and BoltzTraP2 26.3.1"}, "notes": ["A carrier's mass is the harmonic mean over directions.", "The distance to the next band is the least at one k-point, among the states within 0.1 eV of the edge.", "A density-of-states mass gives the effective density of states at 300 K, and can lie under the conductivity mass where a band isn't parabolic.", "Values are capped at 50 mₑ. A heavier mass is only rough, and the interpolation's noise can make it far too light.", "Coordinates of k are in the reciprocal axes of the conventional cell.", "The remaining notes are on the crystal's structure and ground state.", "In our tests on oxides and fluorides of Cu or Ag that is beyond divalent, the gap in r²SCAN was typically 45 to 65% narrower than HSE06's, which may itself be too wide."], "caution": "Some of these results are doubtful; see the notes after them.", "structure": {"cell": {"a": 4.268, "b": 5.014, "c": 8.952, "alpha": 76.27, "beta": 88.05, "gamma": 73.04}, "sites": [["Rb", "1a", 0, 0, 0], ["Ag", "1g", 0, 0.5, 0.5], ["S", "2i", 0.4484, 0.6223, 0.7326], ["O", "2i", 0.2181, 0.7372, 0.5907], ["O", "2i", 0.2466, 0.5944, 0.3077], ["O", "2i", 0.3173, 0.4587, 0.8615], ["O", "2i", 0.4811, 0.1272, 0.2412]], "relaxed_in": "r²SCAN", "starting_structure": "a calculated one from the Alexandria database"}, "values": {"electron_mass_mₑ": 18, "electron_masses_by_direction_mₑ": {"at 16° from a": 8.8, "at 18° from c": 24, "at 12° from the normal to the ac plane": "over 50"}, "electron_density_of_states_mass_mₑ": 16, "effective_density_of_conduction_states_at_300_K_per_cm3": 1.6e+21, "conduction_bottom_at": "near k = (0.2, 0.13, 0.33)", "distance_to_the_next_conduction_band_eV": 4.7, "hole_mass_mₑ": 3.8, "hole_masses_by_direction_mₑ": {"at 9° from [110]": 2.3, "at 13° from [1−1−1]": 4.7, "at 17° from [1−11]": 7.0}, "hole_density_of_states_mass_mₑ": 3.7, "effective_density_of_valence_states_at_300_K_per_cm3": 1.8e+20, "valence_top_at": "zone-boundary point k = (0.5, 0.5, 0)", "distance_to_the_next_valence_band_eV": 0.04}, "ground_state": {"method": "r²SCAN", "program": "dft", "energy_above_hull_meV_per_atom": 17, "magnetic_order": "none"}, "notes_on_the_results": {"notes": ["Electrons, whose edge lies at a point near k = (0.2, 0.13, 0.33): 8.77 mₑ at 16° from a, 24.0 at 18° from c and 71 at 12° from the normal to the ac plane, with a harmonic mean of 17.7. Their density-of-states mass, with all bands and valleys, is 15.7 mₑ. At the edge's own wavevector, the next band lies 5.47 eV higher. Among the states within 0.1 eV of the edge, that vertical distance falls to about 4.70 eV.", "The gap of these bands, 1.18 eV, is well under HSE06's with spin–orbit coupling, 2.10, so their edges may be other states than the real ones, or have other shapes."], "on_the_method": {"known_error": "We have no test on bands as narrow as its electrons' and holes', whose masses depend strongly on the functional, and whose real carriers often hop as small polarons."}}, "run_times": {"this_property": ["r²SCAN single point with band energies, 4 runs (12 atoms, 60 k-points): from 4 s (bands at 162 k-points) to 20 s (bands at 297 k-points) on 16 vCPUs, summing to 42 s.", "r²SCAN single point with band energies (12 atoms, 60 k-points, bands at 1 k-point): 8 s on 4 vCPUs (Intel Xeon).", "BoltzTraP2, band interpolation and Boltzmann transport (12 atoms, 4 bands, 419 irreducible k-points): 4 s on 4 vCPUs (Intel Xeon).", "Together these used 12 vCPU-minutes."]}}